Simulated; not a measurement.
{"formula": "Ca2Pt3Sb", "space_group": "R-3m", "property": "optical response and colour of a metal", "method": {"name": "r²SCAN", "program": "dft", "known_error": "In our tests on 21 metals, its reflectance near 633 nm missed the measured one by 4 percentage points in the median, but by 19 to 28 in copper, TiN and AuAl₂, and in an earlier test by 38 in VN."}, "notes": ["The spectrum is that of independent particles, without local fields or spin–orbit coupling. The free electrons' damping isn't calculated, but taken as 0.1 eV. The transitions between bands are smeared by 0.1 eV, and their lifetimes, which would smooth peaks and dips, are left out.", "A reflectance is a flat surface's at normal incidence, and the colour is that of its mirror reflection in daylight. They and ε are means over polarisations. The film is free-standing and has that mean ε, and the sunlight is AM1.5G. The sphere is far smaller than the wavelength, and a value for a range is a mean over photon energy.", "The lowest plasmon is taken as the first energy at which ε₁ rises through zero with an ε₂ under 2, or under 5 if that zero is sharp. The strongest peak of energy loss can lie far higher. Over 8 eV ε₁ often grazes zero, so the plasmon can be many eV wide, and another zero could have counted. Its energy hasn't been tested against measurement."], "structure": {"cell": {"a": 5.631, "c": 13.038}, "sites": [["Ca", "6c", 0, 0, 0.377], ["Pt", "9d", 0.5, 0, 0.5], ["Sb", "3a", 0, 0, 0]], "relaxed_in": "r²SCAN", "starting_structure": "a calculated one from the Alexandria database"}, "values": {"unscreened_plasma_energy_of_free_electrons_eV": 5.17, "least_unscreened_plasma_energy_over_polarisations_eV": 4.03, "polarisation_of_plasmon_and_onset": "along c", "lowest_plasmon_eV": 11.97, "interband_onset_eV": null, "reflectance_percent": {"450 nm": 58, "550 nm": 61, "633 nm": 65, "650 nm": 65}, "permittivity_at_633_nm": {"ε1": -8.1, "ε2": 11}, "interband_ε2": {"0.5 eV": 105, "0.75 eV": 71, "1 eV": 37, "1.25 eV": 20, "1.5 eV": 13, "2 eV": 11, "3 eV": 6.9, "5 eV": 5.0}, "plasmonic_quality_−ε1/ε2_at_633_nm": 0.71, "colour_CIELAB": {"L*": 83, "a*": 0, "b*": 3, "C*": 3}, "sunlight_absorbed_by_an_opaque_piece_percent": 32, "daylight_through_a_10_nm_film_percent": 36, "width_of_hyperbolic_range_eV": 0.0, "absorption_of_a_small_sphere_in_water_um2_per_um3": {"400 to 700 nm": 25, "700 to 1350 nm": 5.0}, "mean_interband_ε2_from_800_to_2500_nm": 45}, "ground_state": {"method": "r²SCAN", "program": "dft", "energy_above_hull_meV_per_atom": 81, "magnetic_order": "none"}, "notes_on_the_results": {"notes": ["The free electrons' plasma energy is 5.17 eV (4.0 across c and 6.9 along c). The plasmon is given for light polarised along c, where the crystal conducts best. That polarisation's ε₁ first rises through zero at 3.92 eV, but with an ε₂ of 4.6 that is too damped to count as a plasmon. With such a loss a zero counts only if its width is under a fifth of its energy, and this one's width is 1.44 eV. The lowest zero that is sharp, or has little loss, is the plasmon at 11.97 eV.", "Up to 8 eV, the mean ε₂ of the transitions between bands has local peaks of 106 at 0.5 eV and 6.9 at 5.6 eV. For light polarised along c, the ε₂ of the transitions between bands is already over 1 at 0.3 eV, the lowest energy that is looked at, so no onset is given. A clear window, in which it stays under 1 just above the plasmon, is looked for only where the plasmon lies under 5 eV.", "At 633 nm, by axis, ε is −2.2 + 15i across c and −20 + 4.9i along c. Depending on the polarisation, it reflects 52% across c and 90% along c, a contrast of 38 points.", "Between 0.5 and 5 eV, a small sphere of it in water absorbs with its most prominent peak at 3.24 eV, where its cross-section for each volume is 62 μm² per μm³ and ε is −2.2 + 3.8i. The sphere's plasmon needs ε₁ near −3.5 and a small ε₂.", "From 5.60 eV to 7.48 eV, ε₁ is negative for one polarisation and positive for another, and that is the widest of several such stretches. But to count as hyperbolic it has to be larger in size than ε₂ in both, and no such range is 0.05 eV wide. Within that stretch it comes nearest at 6.78 eV, where ε is 1.0 + 5.1i across c and −1.0 + 5.1i along c."]}, "run_times": {"this_property": ["r²SCAN single point with independent-particle optics (6 atoms, 8×8×8 k-mesh, 105 bands, k·p interpolation between the k-points): 2.1 min on 4 vCPUs (Intel Xeon)."]}}